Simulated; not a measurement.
{"formula": "Cu7Zn2Al2", "space_group": "Imm2", "property": "electric field gradients and quadrupole couplings", "method": {"name": "r²SCAN", "program": "dft", "known_error": "In our tests on 74 crystals, 83 quadrupole couplings of various elements lay typically 10% from the measured ones, and within 25% four times in five, though small ones can be far off."}, "notes": ["The gradients are for atoms at rest. Vzz is the tensor's principal value of largest size. A coupling is the size of eQVzz/h, for the isotope's tabulated quadrupole moment Q (Stone, IAEA, INDC(NDS)-0833, 2021). A site's number counts its element's sites in the structure's order."], "caution": "Some of these results are doubtful; see the notes after them.", "structure": {"cell": {"a": 4.087, "b": 10.071, "c": 6.822}, "sites": [["Cu", "2a", 0, 0, 0], ["Cu", "4d", 0, 0.1336, 0.3168], ["Cu", "4d", 0, 0.3564, 0.6109], ["Cu", "4d", 0, 0.3764, 0.2588], ["Zn", "2a", 0, 0, 0.6402], ["Zn", "2b", 0, 0.5, 0.918], ["Al", "4d", 0, 0.2381, 0.9405]], "relaxed_in": "r²SCAN", "starting_structure": "a calculated one from the Alexandria database"}, "values": {"sites": {"Cu1": {"Vzz_1e21_V_per_m2": 0.57, "asymmetry": 0.2, "Vzz_axis": "along b (towards a neighbouring Al)", "isotope": "63Cu", "quadrupole_coupling_size_MHz": 3.05, "highest_NQR_line_MHz": 1.53}, "Cu2": {"Vzz_1e21_V_per_m2": 1.64, "asymmetry": 0.58, "Vzz_axis": "at 56° to its shortest bond (to Cu)", "isotope": "63Cu", "quadrupole_coupling_size_MHz": 8.74, "highest_NQR_line_MHz": 4.61}, "Cu3": {"Vzz_1e21_V_per_m2": 2.58, "asymmetry": 0.13, "Vzz_axis": "at 78° to its shortest bond (to Cu)", "isotope": "63Cu", "quadrupole_coupling_size_MHz": 13.7, "highest_NQR_line_MHz": 6.87}, "Cu4": {"Vzz_1e21_V_per_m2": -3.25, "asymmetry": 0.41, "Vzz_axis": "at 59° to its shortest bond (to Cu)", "isotope": "63Cu", "quadrupole_coupling_size_MHz": 17.3, "highest_NQR_line_MHz": 8.89}, "Zn1": {"Vzz_1e21_V_per_m2": 6.05, "asymmetry": 0.02, "isotope": "67Zn", "quadrupole_coupling_size_MHz": 17.9, "highest_NQR_line_MHz": 5.36}, "Zn2": {"Vzz_1e21_V_per_m2": -0.6, "asymmetry": 0.25, "isotope": "67Zn", "quadrupole_coupling_size_MHz": 1.76, "highest_NQR_line_MHz": 0.523}, "Al": {"Vzz_1e21_V_per_m2": 1.87, "asymmetry": 0.62, "isotope": "27Al", "quadrupole_coupling_size_MHz": 6.63, "highest_NQR_line_MHz": 1.87}}}, "ground_state": {"method": "r²SCAN", "program": "dft", "energy_above_hull_meV_per_atom": 78, "magnetic_order": "none"}, "notes_on_the_results": {"notes": ["By Löwdin's projections, Cu2's d orbitals hold 9.77 electrons, and dxy + dx²−y² − (dxz + dyz)/2 − dz² is −0.02, with z along the axis of Vzz; Cu3's d orbitals hold 9.77 electrons, and dxy + dx²−y² − (dxz + dyz)/2 − dz² is −0.05, with z along the axis of Vzz; Cu4's d orbitals hold 9.78 electrons, and dxy + dx²−y² − (dxz + dyz)/2 − dz² is +0.01, with z along the axis of Vzz. These counts move charge from anions to cations, so they compare only between sites with like neighbours, and to about 0.03 electron. A positive imbalance makes Vzz more positive, but uneven p orbitals, which aren't counted, often outweigh it.", "At Zn1, Zn2 and Al, a coarser mesh of k-points may change the gradient by up to a quarter, or by 0.04 × 10²¹ V/m² where it is small."]}, "run_times": {"this_property": ["r²SCAN single point with electric field gradients (11 atoms, 1,536 k-points): 42 s on 16 vCPUs (AMD EPYC).", "r²SCAN single point with electric field gradients (11 atoms, 640 k-points): 98 s on 4 vCPUs (Intel Xeon).", "r²SCAN single point (11 atoms, 640 k-points): 61 s on 4 vCPUs (AMD EPYC).", "Together these used 22 vCPU-minutes."]}}